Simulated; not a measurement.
{"formula": "CsBi4Te6", "space_group": "C2/m", "property": "relaxed structure and ground state", "method": {"name": "PBEsol", "program": "dft", "in_general": "The crystal is relaxed with density functional theory in a plane-wave PAW code, using PBEsol, a GGA functional, with spin. DFT starts from a learned potential's guess (PET-MAD or PET-OMat) where that lies near the starting structure, and from the starting structure too where the guess goes far. A few collinear magnetic orders are tried wherever a moment survives, and the relaxation keeps the starting symmetry unless such an order lowers it. All this is at 0 K, for perfectly ordered crystals, without zero-point energy, spin–orbit coupling, a Hubbard U or long-range dispersion forces.", "caveats": ["Spin–orbit coupling, which is left out, may narrow or close this gap. In our tests on 266 insulators with bismuth, pooled over methods from PBE and r²SCAN to hybrids and G₀W₀, it took 0.45 eV off the gap in the median, and up to 1.7."]}, "structure": {"cell": {"a": 51.551, "b": 4.378, "c": 14.354, "beta": 101.37}, "sites": [["Cs", "4i", 0.0538, 0, 0.0113], ["Cs", "4i", 0.3133, 0, 0.9838], ["Bi", "4i", 0.0153, 0, 0.2932], ["Bi", "4i", 0.0402, 0, 0.6367], ["Bi", "4i", 0.1364, 0, 0.2515], ["Bi", "4i", 0.1631, 0, 0.5922], ["Bi", "4i", 0.2642, 0, 0.2404], ["Bi", "4i", 0.2872, 0, 0.5871], ["Bi", "4i", 0.385, 0, 0.2204], ["Bi", "4i", 0.4103, 0, 0.5596], ["Te", "4i", 0.0805, 0, 0.288], ["Te", "4i", 0.1048, 0, 0.6037], ["Te", "4i", 0.1237, 0, 0.9246], ["Te", "4i", 0.2023, 0, 0.2587], ["Te", "4i", 0.2252, 0, 0.5782], ["Te", "4i", 0.2397, 0, 0.9034], ["Te", "4i", 0.3241, 0, 0.2567], ["Te", "4i", 0.3466, 0, 0.5723], ["Te", "4i", 0.3777, 0, 0.891], ["Te", "4i", 0.4425, 0, 0.2177], ["Te", "4i", 0.4672, 0, 0.5357], ["Te", "4i", 0.4927, 0, 0.8545]], "relaxed_in": "PBEsol", "starting_structure": "a measured one from the Crystallography Open Database", "before_relaxation": {"space_group": "C2/m", "cell": {"a": 51.68, "b": 4.385, "c": 14.458, "beta": 101.48}, "sites": [["Cs", "4i", 0.0544, 0, 0.0091], ["Cs", "4i", 0.313, 0, 0.984], ["Bi", "4i", 0.015, 0, 0.2875], ["Bi", "4i", 0.0395, 0, 0.636], ["Bi", "4i", 0.1362, 0, 0.2502], ["Bi", "4i", 0.1627, 0, 0.5917], ["Bi", "4i", 0.2647, 0, 0.2411], ["Bi", "4i", 0.2876, 0, 0.5888], ["Bi", "4i", 0.3856, 0, 0.2222], ["Bi", "4i", 0.4115, 0, 0.5632], ["Te", "4i", 0.0799, 0, 0.2845], ["Te", "4i", 0.1043, 0, 0.6001], ["Te", "4i", 0.1235, 0, 0.921], ["Te", "4i", 0.202, 0, 0.2563], ["Te", "4i", 0.2249, 0, 0.5766], ["Te", "4i", 0.2396, 0, 0.9015], ["Te", "4i", 0.3245, 0, 0.2572], ["Te", "4i", 0.3467, 0, 0.5726], ["Te", "4i", 0.3772, 0, 0.891], ["Te", "4i", 0.4426, 0, 0.2194], ["Te", "4i", 0.4678, 0, 0.5388], ["Te", "4i", 0.4924, 0, 0.8594]]}}, "values": {"volume_Å3_per_atom": 36.09, "density_g_per_cm3": 7.25, "formation_energy_eV_per_atom": -0.359, "band_gap_eV": 0.32, "least_direct_gap_eV": 0.38, "magnetic_order": "none"}, "measured": ["Measured at an unlisted temperature: a = 51.680 Å, b = 4.385 Å, c = 14.458 Å and β = 101.48° (Lin et al., Dalton Transactions, 2016; COD 7039715). The relaxed volume is 1.1% smaller. In the measured cell, the relaxed fractional coordinates put every atom within 0.09 Å of its measured place."], "notes_on_the_results": {"notes": ["Relaxed CsBi₄Te₆: space group C2/m, 44 atoms in the primitive cell, 36.09 Å³ per atom, 7.25 g/cm³", "Neighbours: Cs1 has 10 Te at 3.94 to 4.15 Å. Cs2 has 9 Te at 3.74 to 4.08 Å. Bi1 and Bi2 have 5 Te at 3.02 to 3.46 Å and 1 Bi at 3.21 Å. Bi3 and Bi5 have 6 Te at 2.99 to 3.38 Å [BiTe₆ octahedron, uneven bonds, angles 81 to 97°]. Bi4, Bi6, Bi7 and Bi8 have 6 Te at 2.97 to 3.32 Å [BiTe₆ octahedron, uneven bonds, angles 83 to 95°]. Te1 and Te7 have 4 Bi at 3.03 to 3.38 Å and 1 Cs at 3.85 to 3.94 Å. Te2, Te5 and Te8 have 6 Bi at 3.04 to 3.46 Å. Te3 and Te9 have 2 Bi at 2.99 Å (94° apart), 2 Te at 3.45 Å and 3 Cs at 3.81 to 4.15 Å. Te4 has 4 Bi (2 at 3.08, 1 at 3.25 and 1 at 3.38 Å) and 2 Cs at 4.06 Å. Te6 has 2 Bi at 2.99 Å (94° apart) and 3 Cs (1 at 3.74 and 2 at 4.08 Å). Te10 has 3 Bi (1 at 2.97 and 2 at 3.04 Å) and 2 Cs at 3.99 Å. Te11 has 5 Bi (1 at 3.02, 2 at 3.27 and 2 at 3.28 Å). Te12 has 2 Bi at 3.02 Å (93° apart) and 4 Cs (2 at 4.01 and 2 at 4.12 Å).", "DFT ends in this structure both from the starting structure and from a learned potential's guess.", "Formation energy: −0.359 eV per atom, from bcc Cs (space group Im-3m), rhombohedral Bi (space group R-3m) and trigonal Te (space group P3_121).", "Magnetism: no moments survive from a start with parallel spins.", "Band gap (PBEsol): 0.32 eV, indirect, from Γ to a point near k = (0.33, 0, −0.17). At their nearest, the two edges' k-points lie 0.08 Å⁻¹ apart. The least direct gap is 0.38 eV, at a point near k = (0.52, 0, −0.04). Spin–orbit coupling, which is left out, may narrow or close this gap. In our tests on 266 insulators with bismuth, pooled over methods from PBE and r²SCAN to hybrids and G₀W₀, it took 0.45 eV off the gap in the median, and up to 1.7. Here k is in the reciprocal axes of the conventional cell."]}, "run_times": {"this_calculation": ["The learned potential PET-MAD, first guess at the structure, which DFT may not use (44 atoms): 12 s on 4 vCPUs (AMD EPYC).", "PBEsol single point, 4 runs (44 atoms): from 18 s (20 k-points, light settings) to 80 s (20 k-points, spin-polarised, light settings) on 16 vCPUs, summing to 2.9 min.", "PBEsol relaxation, 3 runs (44 atoms): from 28 s (40 k-points, 2 steps) to 1.7 min (40 k-points, 9 steps) on 16 vCPUs (AMD EPYC), summing to 2.7 min.", "PBEsol single point with band energies, 4 runs (44 atoms, 40 k-points): from 40 s (bands at 10 k-points) to 1.8 min (bands at 37 k-points) on 16 vCPUs, summing to 4.5 min.", "Together these used 2.7 vCPU-hours."]}}